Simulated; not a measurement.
{"formula": "ZrRh4Zn2Ge", "space_group": "P4/mmm", "property": "relaxed structure and formation energy", "method": {"name": "r²SCAN", "program": "dft", "known_error": "On alloys and other crystals with few anions or none in our tests, it missed measured formation enthalpies by 0.05 eV per atom and volumes by 1.5% on average. Its competing phases and elements may have used one too. Put on one zero, their energies agreed within 0.13 meV per atom in nine of ten, but about one magnetic run in fifty ended in another state."}, "notes": ["A learned potential took the relaxation's first steps, and DFT finished it. No distortion of lower symmetry was looked for, except any that an order of spins or orbitals brings, so the crystal may be unstable against one.", "The hull is built from a list of measured and predicted phases of these elements, in the same method. Most of those were relaxed by a learned potential and then loosely by DFT, which in a few left the potential's cell as it was.", "In our tests the cohesive energies of 22 transition metals missed by 0.4 eV per atom on average, and a compound carries its elements' errors in proportion.", "The states at the Fermi level are averaged over about 0.1 eV.", "A label such as Zn1 counts that element's sites, in the structure's order.", "Our list of phases has no other structure of this formula, so none was compared."], "structure": {"cell": {"a": 4.214, "c": 6.46}, "sites": [["Zr", "1a", 0, 0, 0], ["Rh", "4i", 0, 0.5, 0.2684], ["Zn", "1b", 0, 0, 0.5], ["Zn", "1c", 0.5, 0.5, 0], ["Ge", "1d", 0.5, 0.5, 0.5]], "relaxed_in": "r²SCAN", "before_relaxation": {"source": "a calculated one from the Open Quantum Materials Database", "space_group": "P4/mmm", "cell": {"a": 4.267, "c": 6.509}, "sites": [["Zr", "1a", 0, 0, 0], ["Rh", "4i", 0, 0.5, 0.268], ["Zn", "1b", 0, 0, 0.5], ["Zn", "1c", 0.5, 0.5, 0], ["Ge", "1d", 0.5, 0.5, 0.5]]}}, "values": {"formation_energy_eV_per_atom": -0.728, "energy_above_hull_meV_per_atom": 0, "cohesive_energy_eV_per_atom": 5.01, "band_gap_eV": 0.0, "states_at_fermi_level_per_eV_per_atom": 0.2, "unenhanced_sommerfeld_coefficient_mJ_per_K2_per_mol_of_atoms": 0.47, "density_g_per_cm3": 10.22, "volume_Å3_per_atom": 14.34, "magnetic_order": "none", "dimensions_of_bonding": 3, "is_polar": false, "nearest_neighbours_Å": {"Rh–Ge": 2.58, "Rh–Zn": 2.58, "Zr–Rh": 2.73}, "neighbours": {"Zr": "8 Rh at 2.73 Å and 6 Zn (4 at 2.98 and 2 at 3.23 Å)", "Rh": "4 Zn (2 at 2.58 and 2 at 2.73 Å), 2 Ge at 2.58 Å, 2 Zr at 2.73 Å and 5 Rh (4 at 2.98 and 1 at 2.99 Å)", "Zn1": "8 Rh at 2.58 Å, 4 Ge at 2.98 Å and 2 Zr at 3.23 Å", "Zn2": "8 Rh at 2.73 Å and 4 Zr at 2.98 Å", "Ge": "8 Rh at 2.58 Å and 4 Zn at 2.98 Å"}, "lowest_mixture_of_other_formulas": [{"formula": "Rh3Zn2Ge", "space_group": "P-3m1", "share_of_atoms": 0.494, "formation_energy_eV_per_atom": -0.575, "structure_is_by_analogy": true}, {"formula": "ZrRh2Zn", "space_group": "Fm-3m", "share_of_atoms": 0.341, "formation_energy_eV_per_atom": -0.848, "structure_is_from": "the Materials Project"}, {"formula": "Zr4Rh7Ge6", "space_group": "Im-3m", "share_of_atoms": 0.097, "formation_energy_eV_per_atom": -0.913, "structure_is_by_analogy": true}, {"formula": "Zr2Rh5Ge", "space_group": "Pbam", "share_of_atoms": 0.068, "formation_energy_eV_per_atom": -0.906, "structure_is_from": "Alexandria"}], "energy_above_that_mixture_meV_per_atom": -5}, "notes_on_the_results": {"notes": ["The formation energy is relative to ω-Zr (lower in r²SCAN than its usual form), fcc Rh, hcp Zn and diamond Ge.", "No lower state came from starting with parallel spins.", "Its electrons could fill whole bands, but these overlap the next by at least 1.28 eV."]}, "run_times": {"relaxation_and_ground_state": ["The learned potential PET-MAD, first guess at the structure, which DFT may not use (8 atoms): 16 s on 4 vCPUs (AMD EPYC).", "r²SCAN single point, 5 runs (8 atoms): from 7 s (294 k-points, light settings) to 14 s (720 k-points) on 4 vCPUs (AMD EPYC), summing to 57 s.", "r²SCAN relaxation (8 atoms, 384 k-points, 6 steps): 22 s on 4 vCPUs (AMD EPYC).", "r²SCAN single point with band energies (8 atoms, 384 k-points, bands at 186 k-points): 20 s on 4 vCPUs (AMD EPYC).", "Together these used 7.7 vCPU-minutes."]}}